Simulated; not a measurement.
{"material": "amorphous Ti₆₃Nb₃₀Ta₇ oxide", "nominal_atomic_percent": {"Nb": 9.42, "O": 68.6, "Ta": 2.2, "Ti": 19.78}, "how_its_cells_were_made": "The learned potential PET-MAD-S 1.6 cooled 6 melts of about 102 atoms (starting temperature 3200 to 3700 K) at 70 to 81 K/ps, with its pressure corrected to DFT's, to 45% of their starting temperature, and then to 300 K in a few ps. VASP, in r²SCAN+rVV10 without spin, then relaxed each glass's atoms and volume at 0 K. Springs kept the hot anions from pairing. So fast a quench leaves more disorder than a real glass has, and the composition may really crystallise or unmix.", "cell": "Number 5 of 6. One cell's values scatter about the glass's.", "atoms_in_the_cell": {"Nb": 9, "O": 70, "Ta": 3, "Ti": 20}, "structure": {"method": "A learned potential's quench, last relaxed in r²SCAN+rVV10 by our DFT code.", "cubic_cell_side_angstrom": 10.59, "positions_angstrom": {"Nb": [[6.73, 0.93, 5.93], [10.54, 2.94, 0.73], [3.6, 1.16, 1.13], [8.03, 2.09, 9.02], [5.47, 4.97, 5.05], [4.21, 0.14, 8.71], [7.07, 9.16, 9.55], [0.47, 7.4, 9.62], [3.95, 10.14, 3.82]], "O": [[2.9, 1.64, 3.88], [6.41, 5.12, 0.76], [3.42, 4.28, 8.15], [9.09, 7.95, 4.84], [10.04, 2.62, 2.64], [2.87, 10.05, 2.02], [7.15, 8.13, 7.96], [5.07, 8.9, 4.46], [2.93, 9.46, 8.21], [2.46, 6.17, 2.87], [7.36, 3.27, 2.33], [7.19, 1.79, 0.09], [4.82, 6.49, 9.28], [1.63, 2.37, 5.87], [2.47, 8.6, 3.87], [3.92, 1.72, 7.62], [2.52, 0.41, 10.15], [3.22, 5.02, 0.56], [0.13, 5.4, 9.43], [9.99, 2.94, 5.09], [7.73, 0.17, 8.8], [6.23, 6.0, 3.41], [2.15, 2.42, 1.62], [1.99, 7.72, 0.4], [5.52, 10.22, 7.31], [3.75, 5.91, 5.63], [0.84, 6.17, 4.85], [4.66, 7.34, 1.38], [0.25, 0.49, 4.34], [5.58, 5.15, 7.24], [4.35, 4.39, 3.6], [1.1, 0.72, 7.57], [1.58, 3.99, 3.64], [0.75, 4.7, 1.4], [2.91, 10.48, 5.63], [7.56, 1.83, 4.52], [2.37, 6.45, 8.85], [5.09, 0.89, 5.04], [0.63, 4.07, 7.38], [8.15, 9.53, 0.54], [0.14, 7.42, 2.62], [9.04, 3.39, 10.39], [5.29, 9.5, 9.88], [9.84, 1.56, 8.69], [1.9, 7.77, 6.33], [4.68, 1.41, 10.17], [6.61, 2.11, 7.5], [9.06, 0.9, 6.32], [4.54, 2.97, 1.54], [6.96, 7.33, 10.53], [7.97, 7.4, 2.57], [6.18, 3.76, 9.37], [0.39, 9.28, 9.18], [10.54, 1.1, 0.43], [10.3, 7.11, 7.81], [8.83, 3.39, 7.57], [4.93, 0.49, 2.39], [8.13, 5.66, 8.72], [4.76, 3.3, 5.85], [1.31, 2.96, 9.82], [10.57, 9.27, 6.21], [4.54, 7.82, 7.08], [9.24, 5.15, 3.41], [8.78, 9.96, 3.24], [7.32, 4.41, 4.93], [9.76, 7.47, 0.23], [6.57, 6.84, 5.6], [0.37, 9.62, 1.63], [9.18, 5.84, 6.04], [7.38, 9.78, 5.61]], "Ta": [[8.04, 6.39, 4.39], [9.23, 8.81, 1.88], [2.98, 4.15, 2.3]], "Ti": [[6.35, 6.73, 1.67], [6.57, 5.71, 9.48], [1.68, 8.54, 2.09], [0.75, 0.46, 9.47], [1.63, 4.42, 8.85], [9.55, 5.1, 7.73], [3.56, 6.69, 0.06], [2.5, 6.92, 4.69], [10.5, 7.37, 6.04], [6.09, 8.49, 6.46], [3.37, 1.9, 5.63], [9.39, 10.14, 5.03], [5.05, 3.41, 7.84], [1.78, 9.7, 6.8], [6.31, 3.17, 0.92], [10.39, 2.18, 6.86], [3.85, 6.26, 7.62], [0.86, 2.19, 4.04], [0.45, 5.58, 2.96], [8.51, 3.22, 3.8]]}}, "density": {"method": "The volume that VASP's r²SCAN+rVV10 gave after the learned potential's quench.", "known_error": "It was 4% from the measured density (root mean square) in 45 oxide glasses and dense films.", "g_per_cm3": 4.83}, "thermal_conductivity": {"method": "Calculated by the harmonic theory of Allen and Feldman, in r²SCAN+rVV10 without spin, by our plane-wave PAW DFT code. That relaxed the cell's atoms again at its volume, to 0.003 eV/Å, and found its force constants by perturbation theory, at 500 eV and Γ. They were interpolated to 4×4×4 wavevectors, with the long-ranged forces of the Born charges. A mode's diffusivity sums its couplings to the others by the heat flux, and we gave that sum's delta function a Gaussian's standard deviation of 1.2 meV, which is four spacings of the lower half of the modes. The modes have Bose–Einstein statistics, and the structure is frozen at every temperature. Anharmonicity, the long free paths of sound waves, any electrons' heat and a film's interfaces are left out.", "known_error": "It usually reads low, and it failed its check on films. For about 55 bulk oxide glasses at room temperature, it gave a median 0.8 of the measured value, and 0.65 to 1.1 for eight in ten. About a quarter of those were measured as diffusivities, which we multiplied by our own heat capacities. For 19 oxide and nitride films the median was 0.8 too, but that range was 0.5 to 1.6, and it predicted the changes between one laboratory's films no better than assuming none. In–Zn and In–Ga–Zn oxides read 0.45 to 0.75, and no oxide of Hf or Zr could be checked. Other temperatures are nearly unchecked, and the cold values can be much lower still, as Si₃N₄'s was at 100 K.", "at_300_k_w_per_m_k": 1.07, "along_x_y_and_z_at_300_k_w_per_m_k": [1.04, 1.06, 1.11], "by_temperature_w_per_m_k": {"100 K": 0.485, "150 K": 0.708, "200 K": 0.87, "250 K": 0.985, "300 K": 1.07, "400 K": 1.17, "500 K": 1.23, "600 K": 1.27}}, "dielectric_response": {"method": "Perturbation theory in r²SCAN+rVV10 by our DFT code, on a shifted 2×2×2 mesh, with the ions' part from the harmonic modes at Γ. One soft mode can dominate that part in a cell.", "known_error": "These weren't themselves checked against measurements. In 356 oxide cells both constants were a median 2% above those of a method in VASP, whose static constant erred by about 25% against measured oxides. That one was 1.6 to 1.8 times too high for five of nine films with much La or Zr, and only 0.4 to 0.6 of the four highest measured constants, those of Nb₂O₅, SrTa₂O₆, LaLuO₃ and a bismuth borate.", "electronic_dielectric_constant": 5.61, "static_dielectric_constant": 33.6, "mean_born_charges_e": {"Nb": 6.6, "O": -2.68, "Ta": 6.86, "Ti": 5.38}}, "run_times": ["r²SCAN+rVV10 relaxation, perturbation theory with a field and Allen–Feldman sums in our DFT code (102 atoms): 598 s on 16 vCPUs (AMD EPYC)."]}